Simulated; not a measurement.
{"formula": "GeSe", "space_group": "R-3m", "property": "lattice thermal conductivity", "of": {"temperature_K": 600}, "method": {"name": "the phonons' Boltzmann equation with three-phonon, four-phonon and isotope scattering but none by electrons, and wave-like tunnelling between branches, on forces from r²SCAN+rVV10", "program": "The DFT code, phono3py 4.13 and FourPhonon 1.3, with our own scripts for the force constants", "known_error": "In our test of r²SCAN+rVV10 near 300 K on 14 crystals of layers or chains, and none of molecules, it was typically a factor of 1.4 from the measured value, and mostly too high. None of those was a metal or a magnet, or held hydrogen."}, "notes": ["The conductivity is a mean over directions, for the perfect lattice as it is at 0 K, whether or not that survives to this temperature.", "The force constants were fitted to the forces in 108 randomly displaced supercells, without the long-range forces of Born charges, which need a gap.", "Across weak bonds the value is the least sure: in three layered crystals, other random supercells moved it by 11 to 24%, and the ratio of the best direction to the worst by up to 37%.", "The strongest bonds set the cubic forces' share, which says little of a loosely held atom.", "The carriers' medians are weighted by the heat that each mode carries, and that of the free path needn't be the product of the other two. These medians follow whichever modes still carry the heat, so more scattering can raise them.", "The carriers' speed along a direction is only its part that way, and the figures that name no direction are of the mean.", "Branches are counted from the lowest at each wavevector.", "The phonons' mesh has 3,969 wavevectors, and a listed mode's share of the heat is that of all its equivalent wavevectors together. The modes nearest Γ also stand for the longer waves that the mesh misses, so their shares, and those of the lowest frequencies, depend on the mesh.", "Tunnelling between branches is in the conductivity, and is left out of the shares of the heat and of the medians.", "The heat capacity and the diffusivity too are the vibrations' alone.", "The supercells' electrons are smeared by 0.2 eV, which weakens any anomaly that comes from the Fermi surface.", "Wavevectors q are in the reciprocal axes of the conventional cell."], "caution": "Some of these results are doubtful; see the notes after them.", "structure": {"cell": {"a": 3.75, "c": 23.481}, "sites": [["Ge", "6c", 0, 0, 0.2079], ["Se", "6c", 0, 0, 0.4017]], "relaxed_in": "r²SCAN+rVV10", "starting_structure": "a calculated one from the Alexandria database"}, "values": {"conductivity_W_per_m_K": 2.8, "conductivity_by_axis_W_per_m_K": {"a": 4.0, "b": 4.0, "c": 0.59}, "isotopically_pure_conductivity_W_per_m_K": 2.9, "conductivity_in_100_nm_grains_W_per_m_K": 2.2, "conductivity_by_axis_within_one_100_nm_grain_W_per_m_K": {"a": 3.1, "b": 3.1, "c": 0.35}, "frequency_below_which_heat_is_carried_in_100_nm_grains_cm-1": {"50%": 56, "90%": 107}, "percent_of_heat_by_the_lowest_three_branches_in_100_nm_grains": 80, "lattice_thermal_diffusivity_mm2_per_s": 1.6, "isochoric_heat_capacity_MJ_per_m3_K": 1.72, "heat_carriers": {"median_free_path_nm": 16, "median_speed_km_per_s": 2.0, "median_lifetime_ps": 7.8, "percent_of_heat_capacity_that_carries_half_the_heat": 2.3}, "heat_carriers_along_the_best_direction": {"median_speed_km_per_s": 1.7, "median_lifetime_ps": 6.8, "percent_of_heat_capacity_that_carries_half_the_heat": 1.7}, "heat_carriers_along_the_worst_direction": {"median_speed_km_per_s": 1.3, "median_lifetime_ps": 31, "percent_of_heat_capacity_that_carries_half_the_heat": 0.05}, "frequency_below_which_heat_is_carried_cm-1": {"50%": 46, "90%": 102}, "percent_of_heat_by_frequency_cm-1": {"0 to 20": 12, "20 to 40": 30, "40 to 60": 20, "60 to 80": 13, "80 to 100": 14, "100 to 120": 5, "120 to 140": 0, "140 to 160": 1, "over 160": 5}, "percent_of_heat_by_branch": {"1": 32, "2": 27, "3": 25, "4": 3, "5": 4, "6": 4, "7 to 12": 5}, "modes_that_carry_the_most_heat": [{"branch": 3, "at": "q = (1/21, 0, 0)", "equivalent_wavevectors": 6, "frequency_cm-1": 22, "speed_km_per_s": 4.4, "lifetime_ps": 28, "percent_of_heat": 2.4}, {"branch": 2, "at": "q = (1/21, 0, 0)", "equivalent_wavevectors": 6, "frequency_cm-1": 14, "speed_km_per_s": 2.8, "lifetime_ps": 61, "percent_of_heat": 2.1}, {"branch": 3, "at": "q = (0, 1/21, 1/3)", "equivalent_wavevectors": 6, "frequency_cm-1": 23, "speed_km_per_s": 4.1, "lifetime_ps": 26, "percent_of_heat": 1.7}, {"branch": 3, "at": "q = (1/21, 0, 1/3)", "equivalent_wavevectors": 6, "frequency_cm-1": 23, "speed_km_per_s": 4.2, "lifetime_ps": 24, "percent_of_heat": 1.6}, {"branch": 3, "at": "q = (1/21, 1/21, 1/3)", "equivalent_wavevectors": 12, "frequency_cm-1": 38, "speed_km_per_s": 4.0, "lifetime_ps": 14, "percent_of_heat": 1.5}, {"branch": 2, "at": "q = (1/21, 0, 1/3)", "equivalent_wavevectors": 6, "frequency_cm-1": 15, "speed_km_per_s": 2.6, "lifetime_ps": 47, "percent_of_heat": 1.2}, {"branch": 1, "at": "q = (1/21, 0, 1/3)", "equivalent_wavevectors": 6, "frequency_cm-1": 13, "speed_km_per_s": 2.0, "lifetime_ps": 78, "percent_of_heat": 1.2}, {"branch": 1, "at": "q = (0, 1/21, 1/3)", "equivalent_wavevectors": 6, "frequency_cm-1": 13, "speed_km_per_s": 1.9, "lifetime_ps": 75, "percent_of_heat": 1.1}], "heat_capacity_weighted_anharmonic_linewidth_percent_of_frequency": 3.4, "cubic_forces_at_classical_thermal_displacements_percent_of_harmonic": 27, "four_phonon_percent_of_heat_carrying_phonons_scattering": 11, "tunnelling_percent_of_conductivity": 4}, "ground_state": {"method": "r²SCAN+rVV10", "program": "dft", "energy_above_hull_meV_per_atom": 0, "magnetic_order": "none"}, "notes_on_the_results": {"notes": ["In r²SCAN+rVV10 the crystal has no gap, or one of under 0.1 eV. Heat that electrons carry, which is most of a good metal's, is left out, and so is their scattering of phonons. In our test, InAs, InSb and black phosphorus, whose calculated gaps are under 0.1 eV, came within 13% of their measured conductivities. Cu, TiC and θ-TaN came within 15% of the lattice's part in published calculations that have that scattering, but W was 4 times as high. Al was about 2 to 3.5 times as high as published even without it. TiN, HfN, TaC and NbC, which were checked for their high values, were 4 to 9 times as high as published lattice parts.", "The conductivity would be 14% higher without four-phonon scattering, and 3% lower in the relaxation-time approximation.", "Our own correction for the longest sound waves, which phono3py's mesh samples poorly, gives 6% of the conductivity.", "The grains' walls are taken to scatter every phonon. The conductivity in grains includes 0.11 W/(m K) of tunnelling, which was calculated again with the walls' scattering added to the modes' widths. The values by axis within one grain include tunnelling.", "Tunnelling isn't calculated again for the mean values without four-phonon scattering and with one isotope of each element, but is held at 0.11 W/(m K).", "By the fitted force constants, the lowest optical mode at Γ is 69 cm⁻¹, moving the atoms mostly perpendicular to c, with 58% of its kinetic energy on Ge and 42% on Se; and the lowest mode of the waves that double the cell, at q = (0, 0, 3/2), is 19 cm⁻¹, moving the atoms mostly perpendicular to c, with 51% of its kinetic energy on Se and 49% on Ge. Under 40 cm⁻¹ the fit can be off by tens of cm⁻¹, and can hide a weak instability. A mode can be low because its atoms are heavy, so these shares needn't show which atom is held most loosely.", "A separate calculation of its harmonic spectrum, by frozen waves, found no imaginary mode at its own wavevectors.", "The remaining notes are on the crystal's structure and ground state.", "The ground state's bands, in r²SCAN+rVV10, touch or overlap only slightly, and that functional can close a real gap."]}, "run_times": {"this_property": ["Drawing of randomly displaced supercells: 1 s on 4 vCPUs (AMD EPYC).", "r²SCAN+rVV10 single point, 112 runs: from 9 s (16 atoms, 48 k-points) to 72 s (32 atoms, 72 k-points) on 16 vCPUs, summing to 36 min.", "phono3py and FourPhonon, phonon Boltzmann transport with three-phonon scattering and randomly sampled four-phonon processes, after a fit of force constants to given forces (4 atoms, 3,969 three-phonon q-points): 6.0 min on 16 vCPUs (AMD EPYC).", "Together these used 11 vCPU-hours."]}}